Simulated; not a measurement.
{"formula": "BaSbF7", "space_group": "P2_1/c", "property": "relaxed structure and formation energy", "method": {"name": "r²SCAN", "program": "dft", "known_error": "On oxides and halides in our tests, it missed measured formation enthalpies by 0.07 eV per atom and volumes by 1% on average. Its competing phases and elements may have used any of our builds. Put on one zero, their energies agreed within 0.13 meV per atom in nine of ten, but about one magnetic run in fifty ended in another state."}, "notes": ["The values with spin–orbit coupling rest on a further run, with no atom moved. All the others leave it out.", "The hull is built from a list of measured and predicted phases of these elements, in the same method. Most of those were relaxed by a learned potential and then loosely by DFT, which in a few left the potential's cell as it was.", "A label such as F1 counts that element's sites, in the structure's order.", "The formation energy is relative to bcc Ba, rhombohedral Sb and F₂ molecules.", "The relaxed crystal is itself among the listed phases, one from the Materials Project.", "The gap of a halide in r²SCAN is typically 25 to 35% too narrow, by our tests."], "structure": {"cell": {"a": 5.561, "b": 9.806, "c": 10.189, "beta": 91.53}, "sites": [["Ba", "4e", 0.1882, 0.1749, 0.0098], ["Sb", "4e", 0.3307, 0.6089, 0.1838], ["F", "4e", 0.0416, 0.6909, 0.2398], ["F", "4e", 0.1161, 0.5444, 0.6128], ["F", "4e", 0.1666, 0.0508, 0.6312], ["F", "4e", 0.2712, 0.6956, 0.0187], ["F", "4e", 0.3884, 0.5406, 0.3571], ["F", "4e", 0.378, 0.0427, 0.3804], ["F", "4e", 0.516, 0.7367, 0.7395]], "relaxed_in": "r²SCAN", "before_relaxation": {"source": "a calculated one from the Materials Project", "space_group": "P2_1/c", "cell": {"a": 5.73, "b": 10.045, "c": 10.503, "beta": 92.55}, "sites": [["Ba", "4e", 0.1935, 0.1709, 0.0072], ["Sb", "4e", 0.3158, 0.6129, 0.1867], ["F", "4e", 0.0317, 0.692, 0.2416], ["F", "4e", 0.1156, 0.5431, 0.6108], ["F", "4e", 0.1579, 0.0473, 0.6369], ["F", "4e", 0.2466, 0.6938, 0.0225], ["F", "4e", 0.383, 0.5458, 0.3573], ["F", "4e", 0.398, 0.0487, 0.3763], ["F", "4e", 0.4951, 0.7329, 0.7405]]}}, "values": {"formation_energy_eV_per_atom": -3.07, "energy_above_hull_meV_per_atom": 67, "cohesive_energy_eV_per_atom": 4.26, "band_gap_eV": 3.82, "gap_is_direct": true, "least_direct_gap_eV": 3.82, "density_g_per_cm3": 4.69, "volume_Å3_per_atom": 15.43, "magnetic_order": "none", "formation_energy_with_spin_orbit_eV_per_atom": -3.065, "band_gap_with_spin_orbit_eV": 3.82, "least_direct_gap_with_spin_orbit_eV": 3.82, "dimensions_of_bonding": 3, "is_polar": false, "nearest_neighbours_Å": {"Sb–F": 1.88, "Ba–F": 2.43}, "neighbours": {"Ba": "12 F (2 at 2.43 to 2.44 and 10 at 2.86 to 3.28 Å, the nearest two 69° apart) [BaF₁₂ anticuboctahedron; 1 more F at 3.75 Å]", "Sb": "6 F (2 at 1.88, 1 at 1.90 and 3 at 1.91 Å) [SbF₆ octahedron, angles 85 to 94°]", "F1, F5 and F7": "1 Sb at 1.90 to 1.91 Å and 2 Ba at 2.87 to 3.12 Å", "F2": "2 Ba at 2.43 and 2.44 Å (111° apart)", "F3 and F6": "1 Sb at 1.88 Å and 1 Ba at 2.96 to 3.26 Å", "F4": "1 Sb at 1.91 Å and 2 Ba at 2.86 and 3.28 Å"}, "shortest_distances_of_other_pairs_Å": {"Ba–Sb": 3.98}, "lowest_mixture_of_other_formulas": [{"formula": "BaSb2F12", "space_group": "P-1", "share_of_atoms": 0.833, "formation_energy_eV_per_atom": -2.894, "structure_is_from": "the Materials Project"}, {"formula": "BaF2", "space_group": "Fm-3m", "share_of_atoms": 0.167, "formation_energy_eV_per_atom": -4.183, "structure_is_from": "the Materials Project"}], "energy_above_that_mixture_meV_per_atom": 39}, "notes_on_the_results": {"notes": ["DFT reaches this structure both by itself and after a learned potential has taken the relaxation's first steps. No distortion of lower symmetry was looked for, except any that an order of spins or orbitals brings, so the crystal may be unstable against one.", "Through its 12 F, Ba shares a face with 1 Sb, edges with 4 Ba and 2 Sb, and corners with 2 Ba and 3 Sb. Through its 6 F, Sb shares a face with 1 Ba, edges with 2 Ba, and corners with 3 Ba.", "The crystal lies 67 meV per atom above another structure of this formula, one built by analogy with a form of PbSbF₇, in space group P-1. That structure has a formation energy of −3.137 eV per atom and 14.8 Å³ per atom, and is listed with 18 atoms in its primitive cell. On its own mesh of k-points, that structure's gap is 4.3 eV in r²SCAN.", "No moments survive from a start with parallel spins.", "The band gap is direct, at Γ."]}, "run_times": {"relaxation_and_ground_state": ["The learned potential PET-MAD, first guess at the structure, which DFT may not use (36 atoms): 22 s on 4 vCPUs (Intel Xeon).", "r²SCAN single point, 4 runs (36 atoms): from 10 s (12 k-points) to 2.4 min (16 k-points, spin-polarised) on 4 vCPUs, summing to 3.8 min.", "r²SCAN relaxation, 2 runs (36 atoms): 26 s (12 k-points, 6 steps) and 32 s (16 k-points, 5 steps) on 4 vCPUs.", "r²SCAN single point with band energies (36 atoms, 16 k-points, bands at 68 k-points): 25 s on 16 vCPUs (AMD EPYC).", "r²SCAN single point with band energies (36 atoms, 16 k-points, bands at 5 k-points): 28 s on 4 vCPUs (Intel Xeon 6975P-C).", "r²SCAN+SOC single point with band energies (36 atoms, 12 k-points, bands at 12 k-points): 46 s on 4 vCPUs (AMD EPYC 9R45).", "Together these used 32 vCPU-minutes."]}}